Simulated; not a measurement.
{"formula": "PtBr", "space_group": "R-3m", "property": "one free layer's structure and bands, and the energy to peel it off the crystal", "method": {"name": "r²SCAN+rVV10, with HSE06 for the gap that is marked so", "program": "dft", "known_error": "In our tests its exfoliation energies lay within the wide scatter of measurements for three crystals and 35% under the one measurement for a fourth, the gaps of 11 monolayers were on average a fifth narrower than tunnelling spectra give on a substrate (which itself narrows them), and the ionisation energies of three dichalcogenides were within 0.15 eV of the usual values on a substrate, so that with the narrow gaps their affinities came out 0.4 to 0.6 eV too large, while wide-gap BN's ionisation energy was 1.5 eV too small. Those tests were all without HSE06."}, "notes": ["The layer's other figures leave out spin–orbit coupling.", "The shortest contact between the crystal's layers is Br–Br.", "The layer was relaxed with about 14 Å of vacuum between its images, keeping its symmetry, and wasn't tested for distortions or unstable vibrations. Its cell is converged to about 0.3% by its stress, with any steps made between relaxations in fixed cells.", "The space group and the ground state are the bulk crystal's, as are the sizes of the errors in the later notes, though their warnings about the method hold for the layer too."], "caution": "Some of these results are doubtful; see the notes after them.", "structure": {"free_layer": {"layer_group_in_its_standard_setting": "p-3m1", "cell": {"a": 3.683, "b": 3.683, "gamma": 120.0}, "columns": ["element", "x", "y", "height_Å"], "atoms": [["Pt", 0.6667, 0.3333, -0.727], ["Pt", 0.3333, 0.6667, 0.727], ["Br", 0.0, 0.0, -2.195], ["Br", 0.0, 0.0, 2.195]], "relaxed_in": "r²SCAN+rVV10"}, "bulk_crystal": {"cell": {"a": 3.694, "c": 22.352}, "sites": [["Pt", "6c", 0, 0, 0.1342], ["Br", "6c", 0, 0, 0.4025]], "relaxed_in": "r²SCAN+rVV10", "starting_structure": "a calculated one from the Alexandria database"}}, "values": {"exfoliation_energy_meV_per_Å2": 19.1, "exfoliation_energy_meV_per_atom": 56, "layer_band_gap_eV": 1.52, "layer_gap_is_direct": false, "layer_least_direct_gap_eV": 1.7, "layer_valence_top_at": "a point 0.4 of the way from Γ to M", "layer_conduction_bottom_at": "a point 0.6 of the way from Γ to K", "layer_band_gap_hse06_eV": 1.94, "layer_band_gap_with_spin_orbit_eV": 1.48, "layer_ionisation_energy_eV": 5.73, "layer_electron_affinity_eV": 4.21, "layer_magnetic_order": "none", "layer_thickness_between_outermost_nuclei_Å": 4.39, "layer_strain_when_freed_percent": -0.3, "layer_spacing_in_the_crystal_Å": 7.45, "shortest_contact_between_layers_Å": 3.75}, "ground_state": {"method": "r²SCAN+rVV10", "program": "dft", "energy_above_hull_meV_per_atom": 0, "magnetic_order": "none"}, "notes_on_the_results": {"notes": ["Where the edges lie is less sure than the gap, since other valleys may come close.", "In HSE06, by the DFT code, at the same positions and without spin–orbit coupling, the layer's gap is 1.94 eV, indirect by 0.23 eV. The crystal's gap in HSE06 is 1.06 eV.", "In the DFT code's r²SCAN+rVV10, the layer's gap is 1.48 eV with spin–orbit coupling and 1.52 eV without.", "The remaining notes are on the crystal's structure and ground state.", "In our tests on compounds of Rh, Ir, Pd, Pt or Au with oxygen or a halogen, so narrow a gap in r²SCAN+rVV10 was typically 45 to 65% narrower than HSE06's, which may itself be too wide."]}, "run_times": {"this_property": ["r²SCAN+rVV10 single point, 7 runs (4 atoms): from 4 s (36 k-points, cell with vacuum) to 26 s (405 k-points) on 4 vCPUs (Intel Xeon), summing to 1.7 min.", "r²SCAN+rVV10 relaxation in a fixed cell, 3 runs (4 atoms, 81 k-points, cell with vacuum, 5 steps): 10 to 16 s each on 4 vCPUs (Intel Xeon), summing to 40 s.", "r²SCAN+rVV10 single point with band energies, 6 runs (4 atoms, 36 k-points, cell with vacuum): from 7 s (bands at 40 k-points) to 15 s (bands at 60 k-points) on 4 vCPUs (Intel Xeon), summing to 58 s.", "HSE06 single point with band energies, 2 runs (4 atoms): 16 s (36 k-points, bands at 7 k-points, cell with vacuum) and 20 s (200 k-points, bands at 2 k-points) on 16 vCPUs.", "HSE06 single point (4 atoms, 200 k-points): 11 s on 16 vCPUs (AMD EPYC).", "r²SCAN+rVV10+SOC single point with band energies (4 atoms, 36 k-points, bands at 13 k-points, cell with vacuum): 10 s on 4 vCPUs (Intel Xeon).", "Together these used 27 vCPU-minutes."]}}